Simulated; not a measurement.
{"formula": "SrCa2PdO5", "space_group": "Immm", "property": "elastic stiffness", "method": {"name": "r²SCAN, from the stresses under strains of about 1% with the atoms relaxed, at 0 K", "program": "dft", "known_error": "In our tests of r²SCAN on semiconductors and insulators without moments, the bulk modulus was typically 6% from the measured one (167 crystals), and the shear modulus 4%, mostly too high (57). The strained cells have tetrahedra with Blöchl's correction."}, "notes": ["The constants are the independent ones, in Voigt's notation, with x along a and y in the plane of a and b.", "The first three moduli are a polycrystal's, as Hill's means of Reuss's and Voigt's bounds, and they give the sound speeds and the Debye temperature. The hydrostatic bulk modulus is a single crystal's, in the limit of zero pressure. The minimum conductivity is Cahill's estimate of what vibrations alone would carry in the same solid fully disordered, at high temperature, and isn't the crystal's.", "An elastically stable crystal can still have unstable vibrations."], "caution": "Some of these results are doubtful; see the notes after them.", "structure": {"cell": {"a": 3.834, "b": 5.657, "c": 11.134}, "sites": [["Sr", "2a", 0, 0, 0], ["Ca", "4j", 0.5, 0, 0.2899], ["Pd", "2c", 0.5, 0.5, 0], ["O", "2d", 0.5, 0, 0.5], ["O", "8l", 0, 0.2427, 0.3677]], "relaxed_in": "r²SCAN", "starting_structure": "a calculated one from the Alexandria database"}, "values": {"bulk_modulus_GPa": 128, "shear_modulus_GPa": 64.8, "young_modulus_GPa": 166, "poisson_ratio": 0.28, "elastically_stable": true, "elastic_constants_GPa": {"C11": 326, "C12": 30.7, "C13": 55.0, "C22": 233, "C23": 82.6, "C33": 265, "C44": 74.6, "C55": 71.2, "C66": 20.7}, "density_g_per_cm3": 4.87, "hydrostatic_bulk_modulus_GPa": 128, "bulk_modulus_bounds_GPa": [128, 129], "shear_modulus_bounds_GPa": [52.6, 77.1], "universal_anisotropy_index": 2.3, "bulk_over_shear_modulus": 1.98, "young_moduli_along_x_y_z_GPa": [314, 207, 230], "linear_compressibilities_along_x_y_z_per_TPa": [2.38, 3.16, 2.29], "longitudinal_sound_speed_km_per_s": 6.64, "transverse_sound_speed_km_per_s": 3.65, "mean_sound_speed_km_per_s": 4.07, "debye_temperature_K": 509, "minimum_lattice_thermal_conductivity_W_per_m_K": 1.4}, "ground_state": {"method": "r²SCAN", "program": "dft", "energy_above_hull_meV_per_atom": 58, "magnetic_order": "none"}, "notes_on_the_results": {"notes": ["The crystal is so anisotropic that its polycrystal's shear modulus, and what follows from that, is only a rough guide.", "The remaining notes are on the crystal's structure and ground state.", "In r²SCAN, a gap as narrow as this crystal's is often half the real one, or less."]}, "run_times": {"this_property": ["r²SCAN relaxation in a fixed cell for the elastic constants, 6 runs (9 atoms, 18×18×18 k-mesh): from 40 s to 1.7 min (both of those: 4 steps) on 16 vCPUs, summing to 6.8 min."]}}